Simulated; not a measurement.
{"formula": "Ni3In", "space_group": "P6_3/mmc", "property": "dilute substitutional solute", "of": {"solute": "Mn"}, "method": {"name": "r²SCAN supercell, relaxed in a fixed cell and corrected for its strain", "program": "dft", "known_error": "In pure non-magnetic metals, plain r²SCAN missed 22 measured heats of solution by 0.13 eV on average and up to 0.5, 32 changes of volume by 0.6 Å³ and up to 3.8, with transition metals' the worst, and 18 bindings with a vacancy by 0.07 eV and up to 0.2, and all three heats at saturation were 0.3 to 0.7 eV too high; no compound was checked; no magnet was checked in this functional."}, "notes": ["One atom of Mn took the place of one of Ni or In in an antiferromagnetic supercell of 64 atoms that repeats every 9.9 Å, and the atoms were relaxed in the fixed cell. Each of three unlike sites was calculated."], "caution": "Some of these results are doubtful; see the notes after them.", "values": {"replaces": "Ni", "heat_of_solution_from_its_element_eV": -0.33, "chemical_potential_of_the_replaced_atom_for_that_heat_from_its_element_eV": 0.0, "heat_of_solution_at_saturation_eV": 0.48, "change_of_volume_Å3_per_solute_atom": 3.7, "solute_moment_μB": 3.6}, "structure": {"cell": {"a": 5.298, "c": 4.175}, "sites": [["Ni", "6h", 0.844, 0.688, 0.25], ["In", "2c", "1/3", "2/3", 0.25]], "relaxed_in": "r²SCAN", "starting_structure": "a calculated one from the Materials Project"}, "ground_state": {"method": "r²SCAN", "program": "dft", "energy_above_hull_meV_per_atom": 51, "magnetic_order": "antiferromagnetic"}, "notes_on_the_results": {"notes": ["Its heat of solution on Ni is −0.33 eV, counted from antiferromagnetic δ-Mn (space group Im-3m, lower in r²SCAN than its usual form), so dissolving it gives off heat. By these energies the host lies above a mixture of other phases, and so can't grow in equilibrium. The conditions that those would set stand in for its growth, with a chemical potential, counted from the element at 0 K, of 0.00 eV for Ni. The heat would be −0.32 eV on In and −0.31 eV on Ni. At saturation the heat on Ni is 0.48 eV, with chemical potentials, counted from the elements at 0 K, of −0.81 eV for Mn and 0.00 eV for Ni, in equilibrium with elemental Ni and solid MnNi₃ from the Materials Project. The higher the heat at saturation, the less dissolves. The host lies 51 meV per atom above its competing phases of other formulas, and is taken as level with them for the chemical potentials, which is a convention: setting them by the host and some of those phases could move a heat by many times that much.", "With the Mn on Ni, relaxing moves the nearest atoms: 8 Ni by 0.01 Å outwards on average; 4 In by 0.07 Å outwards. The Mn ends 0.10 Å off the site, and as nearest neighbours has 8 Ni at 2.44 to 2.88 Å and 4 In at 2.72 to 2.77 Å. By the cell's stress and the host's bulk modulus, each atom of Mn would swell the crystal by 3.7 Å³, or 29% of a mean atom's volume. The Mn has a moment of 3.61 μB. A real solute's may fluctuate or be screened, which this calculation can't show, and its size and heat depend on it. The cell has a net moment of 4.13 μB, along the solute's.", "On In the Mn would change the volume by −4.9 Å³, has a moment of 3.82 μB, and has 12 Ni at 2.58 to 2.61 Å. On Ni it would change the volume by +3.6 Å³, has a moment of 3.62 μB, and has 8 Ni at 2.45 to 2.86 Å and 4 In at 2.72 to 2.76 Å.", "No site between the atoms was calculated. Each cell was relaxed again after the Mn had been pushed 0.3 Å off its place, so that no symmetry could hold it. That gained no more than 0.02 eV. A lower form may still have been missed. Zero-point motion and the entropy of vibrations are left out.", "The real host may have no moments, and any that they induce on the solute would then be false too.", "The remaining notes are on the crystal's structure and ground state.", "DFT often gives a metal weak moments that the real one lacks, so this one's may not be real.", "In its magnetic order, a distortion strains the crystal by up to 0.3%, which is averaged out in the structure that is given."]}, "run_times": {"this_property": ["Choice of a supercell: 2 s on 16 vCPUs (AMD EPYC).", "r²SCAN single point, 12 runs (spin-polarised): from 21 s (16 atoms, 768 k-points) to 13 min (64 atoms, 192 k-points) on 16 vCPUs, summing to 41 min.", "r²SCAN relaxation in a fixed cell, 9 runs (64 atoms, 3×3×3 k-mesh, spin-polarised): from 77 s (4 steps) to 3.1 min (5 steps) on 16 vCPUs, summing to 20 min.", "Together these used 16 vCPU-hours.", "Its runs, timed or not, include those on the perfect crystal, but not any shared ones behind its elements' energies and its competing phases."]}}